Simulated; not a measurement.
{"formula": "Zn", "space_group": "P6_3/mmc", "property": "sound speeds, the Debye temperature, and rough estimates of the thermal conductivity", "method": {"name": "Christoffel's equation for sound, starting from the crystal as relaxed in BEEF-vdW", "program": "VASP 6.6.1", "run_in": "BEEF-vdW", "by_quantity": ["Debye temperature, longitudinal speed of sound, transverse speed of sound: BEEF-vdW, from the elastic constants"], "in_general": "The elastic constants, from strained cells in the ground state's own method, give the speeds and the Debye temperature. Cahill's model gives the conductivity of a glass, and Slack's formula a rough one for the crystal, with no scattering calculated and the anharmonicity guessed from Poisson's ratio. In our test on 51 measured crystals, with r²SCAN's elastic constants, Slack's was typically off by a factor of 2.6, either way. The ground state's own program gives the stresses. Our own scripts fit the elastic constants to them, and apply the published formulas."}, "values": {"longitudinal_sound_speed_of_a_polycrystal_in_km/s": 3.72, "shear_sound_speed_of_a_polycrystal_in_km/s": 2.19, "Debye_mean_of_the_sound_speeds_in_km/s": 2.28, "highest_sound_speed_in_any_direction_in_km/s": 4.83, "lowest_sound_speed_in_any_direction_in_km/s": 1.71, "acoustic_impedance_of_a_polycrystal_in_MRayl": 25.2, "Debye_temperature_from_the_elastic_constants_in_K": 269, "least_lattice_thermal_conductivity_at_300_K_by_Cahill's_model_in_W/(m_K)": 0.67, "lattice_thermal_conductivity_at_300_K_by_Slack's_formula_in_W/(m_K)": null}, "structure": {"cell": {"a": 2.646, "c": 5.292}, "sites": [["Zn", "2c", "1/3", "2/3", 0.25]], "relaxed_in": "BEEF-vdW", "starting_structure": "a measured one from the Crystallography Open Database"}, "notes_on_the_results": {"notes": ["Sound, from the elastic constants by VASP's BEEF-vdW: in a polycrystal 3.72 km/s lengthwise and 2.19 in shear, from a bulk modulus of 50.5 GPa, a shear modulus of 32.5 GPa and a density of 6.77 g/cm³. Its acoustic impedance is 25.2 MRayl.", "The three waves' speeds in km/s are 4.83, 2.98 and 1.85 along a; 2.41, 1.85 and 1.85 along c. Over all directions they range from 1.71 to 4.83.", "Debye temperature: 269 K, from a mean speed of 2.28 km/s, which is over the single crystal's directions and weights the slowest waves most.", "Cahill's model gives 0.67 W/(m K) at 300 K for the conductivity that its lattice would have as a glass, which is roughly the least that it could have.", "In BEEF-vdW it is a metal, whose electrons carry and scatter heat, so Slack's estimate is left out."]}, "run_times": {"this_calculation": ["The learned potential PET-OMat, finite-difference Hessian to precondition DFT's relaxation, 4 runs (2 atoms): 1 to 7 s each on 4 vCPUs (AMD EPYC), summing to 16 s.", "VASP, BEEF-vdW relaxation in a fixed cell for the elastic constants, 4 runs (2 atoms, 15,376 k-points): from 55 s (1 step) to 4.9 min (2 steps) on 16 vCPUs, summing to 11 min.", "Together these used 3.0 vCPU-hours."]}}